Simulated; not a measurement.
{"formula": "GaAl3N4", "space_group": "P-43m", "property": "point defect", "of": {"defect": "Mg on Ga's site"}, "method": {"name": "r²SCAN supercell at one k-point, searched from several starting structures in PBEsol, relaxed in VASP, given its energies by single points in our DFT code, corrected for its size, and set against HSE06's band edges", "program": "VASP 6.6.1 for the supercells' structures, with our DFT code for their energies, our DFT code for the band edges and the permittivity, and pydefect 0.10.1 for the correction", "known_error": "Twenty-four acceptors' levels were 0.26 eV from measured ones on average, and mostly too deep, and localised holes were up to 0.8 eV too deep; formation energies were 0.5 eV off for Schottky and Frenkel pairs, nearly all in halides, and a like calculation of neutral oxygen vacancies was 0.8 eV off. All those tests but the oxygen vacancies' had VASP's energies for the supercells, and not our DFT code's. The cells weren't relaxed again in our DFT code, which would usually change the energies only slightly. A capture's relaxation and emission peak are more sensitive to that."}, "notes": ["Charges from +1 to −1 were calculated, in a supercell of 72 atoms whose images lie 9.8 Å apart. There, at one mean-value k-point, away from Γ, VASP relaxed seven defect structures with PBEsol, and then, with r²SCAN, the best at each charge that the defect held. A relaxation stops, often at its first step in the second functional, once it is predicted to gain under 4 meV more in the first or 8 meV in the second, and that gain is counted. One that runs out of steps may have up to 50 meV left. The size correction (after Kumagai and Oba) uses a static permittivity of 8.4.", "Aligned by the mean electrostatic potential, HSE06's valence-band top lies 0.65 eV below r²SCAN's, and its conduction-band bottom 0.01 eV below r²SCAN's, whose gap is 4.00 eV with the supercell's settings. Unless it is said below, a deep level stays put while those edges move, so its depth changes by that edge's shift.", "The remaining notes are on the crystal's structure and ground state.", "The gap in r²SCAN is typically 20 to 30% too narrow, by our tests."], "caution": "Some of these results are doubtful; see the notes after them.", "structure": {"cell": {"a": 4.401}, "sites": [["Ga", "1a", 0, 0, 0], ["Al", "3c", 0, 0.5, 0.5], ["N", "4e", 0.2555, 0.2555, 0.2555]], "relaxed_in": "r²SCAN", "starting_structure": "a calculated one from the Open Quantum Materials Database"}, "values": {"host_band_gap_eV": 4.63, "stable_charges": [0, -1], "further_charges_may_be_stable": true, "transition_levels": [{"charges": "0/-1", "above_valence_band_eV": 1.13, "below_conduction_band_eV": 3.5, "kind": "hole localised at the defect"}], "formation_energy_with_fermi_level_at_valence_band_top_eV": {"0": 2.23, "-1": 3.36}, "formation_energy_with_fermi_level_in_mid_gap_eV": 1.05, "growth_for_these_energies": {"favours_the_defect": "most", "chemical_potentials_from_elements_at_0_K_eV": {"Mg": -0.85, "Ga": -0.28}, "in_equilibrium_with": ["the phases into which the crystal would decompose, in its place", "N₂ gas at 1000 K and 1 bar", "solid AlN from the Materials Project", "solid Mg₃N₂ from the Materials Project"]}, "unpaired_electrons": {"0": 1, "-1": 0}, "capture_of_a_carrier": {"charge_before": 0, "captures": "electron", "zero_phonon_line_eV": 3.5, "relaxation_energy_eV": 0.62, "mean_phonon_energy_meV": 75, "huang_rhys_factor": 8.3, "classical_barrier_to_nonradiative_capture_eV": 3.34, "emission_peak_if_radiative_eV": 2.88, "emission_width_at_300_K_eV": 0.54}}, "ground_state": {"method": "r²SCAN", "program": "our DFT code", "energy_above_hull_meV_per_atom": 20, "magnetic_order": "none"}, "notes_on_the_results": {"notes": ["The formation energies and levels are from single points in our DFT code with r²SCAN, at the same k-point, on the structures that VASP relaxed: the perfect cell's and the defect's at charges of +1, 0 and −1, and also as the trapped hole distorts it. The elements' energies are our DFT code's too, as the chemical potentials are. The structures, the spins, the orbitals that decide which states count and the relaxation that follows a capture are VASP's. So are r²SCAN's own gap and band edges above.", "At the level (0/−1) the hole is localised on a single N (one with 3 Al and 1 Mg neighbours). Its energy is taken from the orbital that it empties, in the distorted cell with that orbital filled, since r²SCAN would spread it out, and moves with the valence-band top from r²SCAN to HSE06. It isn't known whether the defect can turn positive, since no starting structure put a second hole into the first one's distortion.", "At a charge of −1, it has 4 N at 2.03 Å, where Ga had 4 N at 1.95 Å. At a charge of 0 the defect has the localised hole. 57% of its orbital is on one N. The N's 3 bonds to Al, of 1.85 Å, lengthen by 0.06 Å, and its bond to Mg, of 2.03 Å, lengthens by 0.13 Å.", "These energies put the crystal 20 meV per atom above its competing phases of other formulas, which is within the functional's error, so it is taken as level with them, which narrows the chemical potentials' range or fixes them.", "At a charge of 0 the defect can capture an electron from the conduction-band bottom, which frees 3.50 eV. The atoms then move, by 0.9 amu^½ Å in mass-weighted distance, and give 0.62 eV to phonons, so the emission peaks at 2.88 eV. Of that relaxation, 0.21 eV is the correction for the cell's size, mostly for the ions' polarisation beyond it. The motion and its forces are only those within the cell. By the forces that set off that motion, the phonons' mean energy is 75 meV, and so the Huang–Rhys factor is 8.3. That makes the band 0.51 eV wide at half its height in the cold, and 0.54 eV at 300 K. The two states' parabolas cross 3.3 eV up, which is the classical barrier to capture without light. Any error in HSE06's gap passes into these energies. Stiff modes rule the phonons' mean energy, so the Huang–Rhys factor is a lower bound. In our tests in GaN, this method's emission peaks were 0.15 to 0.9 eV too low.", "With the Fermi level at the valence-band top, the formation energy is 4.18 eV at a charge of +1. By these runs that charge is never stable, and in a larger cell the defect may not keep it.", "N₂ is taken as no richer than at 1000 K and 1 bar, and all else is at 0 K. With the Fermi level less than 1.27 eV below the conduction-band bottom its energy is below zero, so it would form until it had pushed the Fermi level back.", "Only the nearest neighbours are listed, so longer bonds may be left out. HSE06 often makes so wide a gap too narrow, by a few tenths of an eV or, in the widest, by over 2 eV, so levels may lie further from one edge or both than is given, and one just inside the true gap may be missed. The edges' error also passes into the formation energies of charged states, and of those with a shallow or localised carrier.", "The remaining notes are on the crystal's structure and ground state.", "Another structure of this formula, one from Alexandria in space group Pmn2_1, lies 18 meV per atom below the crystal."]}, "run_times": {"this_property": ["Our DFT code, r²SCAN single point, 6 runs: from 5 s (8 atoms, 5×5×5 k-mesh) to 65 s (72 atoms, 1 k-point, spin-polarised) on 4 vCPUs, summing to 3.3 min.", "Our DFT code, HSE06 single point with band energies (8 atoms, 54 k-points, bands at 1 k-point): 8 s on 16 vCPUs (AMD EPYC).", "Our DFT code, r²SCAN single point with band energies, 2 runs (8 atoms, 256 k-points): 6 s (bands at 4 k-points) and 11 s (bands at 19 k-points) on 4 vCPUs.", "Our DFT code, r²SCAN DFPT Γ-point phonons, permittivity and Born charges with their ground state (8 atoms, 5×5×5 k-mesh, further k-points of its own for the field's response): 20 s on 4 vCPUs (AMD EPYC).", "pydefect, finite-size charge corrections, 10 runs: 2 to 5 s each on 4 vCPUs, summing to 31 s.", "Its runs, timed or not, include those on the perfect crystal, and any on an element, but not those behind its hull of competing phases."]}}